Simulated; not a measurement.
{"formula": "Ba2ScIrO6", "space_group": "Fm-3m", "property": "Bader charges", "method": {"name": "r²SCAN, with Bader's analysis of the density", "program": "our DFT code", "known_error": "In our tests on over 100 crystals, our DFT code's and VASP's mean charges of an element differed by 0.01 e in the median, and by about 0.3 e at most, in perchlorates, where our DFT code's match a calculation with all the electrons."}, "notes": ["A Bader charge is not an oxidation state: in a salt it's usually smaller, and in an alloy it also counts how the atoms share the space.", "Our own script averages the atoms' charges, and gives any maximum of the density on a bond between two like atoms of a non-metal or metalloid to those atoms.", "Electrons between the atoms, as in an electride, count as an atom's unless the density has a maximum there.", "The values leave out spin–orbit coupling.", "The remaining notes are on the crystal's structure and ground state.", "Without a U, r²SCAN can turn an insulating oxide or halide with moments into a metal.", "The magnetic orders were compared without spin–orbit coupling, which is strong on Ir, and can change which is lowest.", "r²SCAN can give a metal moments that are too large, or that the real one lacks, and can choose the wrong order."], "caution": "The crystal's structure or ground state is in some doubt; see the notes after the results.", "structure": {"cell": {"a": 8.145}, "sites": [["Ba", "8c", 0.25, 0.25, 0.25], ["Sc", "4a", 0, 0, 0], ["Ir", "4b", 0.5, 0.5, 0.5], ["O", "24e", 0.2577, 0, 0]], "relaxed_in": "r²SCAN", "starting_structure": "a calculated one from the Materials Project"}, "values": {"mean_charges_e": {"Ba": 1.58, "Sc": 2.07, "Ir": 2.02, "O": -1.21}, "mean_basin_volumes_Å3": {"Ba": 21.1, "Sc": 8.2, "Ir": 11.0, "O": 12.3}}, "ground_state": {"method": "r²SCAN", "program": "our DFT code", "energy_above_hull_meV_per_atom": 0, "magnetic_order": "ferromagnetic"}, "notes_on_the_results": {"notes": ["The remaining notes are on the crystal's structure and ground state.", "The Ir ions lie on a symmetry axis and, by a rough count from the net moment, may have their d level partly filled. Uniform strains that split it led to no clearly lower state, but no run started from a Jahn–Teller distortion that alternates from ion to ion. So r²SCAN could have missed a gap that needs such a distortion, or an order of the orbitals or charges.", "By the formula's charges, its Ir has four 5d electrons, and in an octahedron spin–orbit coupling usually leaves such an ion with no moment (J = 0). So the real crystal may well have no moments on Ir, and no order of them. In our tests K₂OsBr₆ and Ba₂YIrO₆ kept their moments even with the coupling, though both are really non-magnetic (Warzanowski et al., doi:10.1103/PhysRevB.108.125120, 2023; and Hammerath et al., arXiv:1707.06027, 2017)."]}, "run_times": {"this_property": ["Our DFT code, r²SCAN single point with Bader charges (10 atoms, 1,024 k-points, spin-polarised): 38 s on 4 vCPUs (AMD EPYC)."]}}